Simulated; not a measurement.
{"formula": "Cd2P6O17", "space_group": "P2_1/c", "property": "point defect", "of": {"defect": "N on O's site", "site": ["O", "2a", 0, 0, 0]}, "method": {"name": "r²SCAN supercell at one k-point, searched from several starting structures in PBEsol, corrected for its size, and set against HSE06's band edges", "program": "VASP 6.6.1, with our DFT code for the band edges and the permittivity, and pydefect 0.10.1 for the correction", "known_error": "Twenty-four acceptors' levels were 0.26 eV from measured ones on average, and mostly too deep; formation energies were 0.5 eV off for Schottky and Frenkel pairs, nearly all in halides, and a like calculation of neutral oxygen vacancies was 0.8 eV off."}, "notes": ["Only the nearest neighbours are listed, so longer bonds may be left out.", "The remaining notes are on the crystal's structure and ground state.", "The gap in r²SCAN is typically 20 to 30% too narrow, by our tests."], "caution": "Some of these results are doubtful; see the notes after them.", "structure": {"cell": {"a": 5.518, "b": 18.145, "c": 7.64, "beta": 111.66}, "sites": [["Cd", "4e", 0.4042, 0.0722, 0.6421], ["P", "4e", 0.0064, 0.0299, 0.1948], ["P", "4e", 0.2123, 0.6773, 0.0269], ["P", "4e", 0.2354, 0.6689, 0.4216], ["O", "2a", 0, 0, 0], ["O", "4e", 0.0115, 0.1178, 0.1578], ["O", "4e", 0.0136, 0.1275, 0.5345], ["O", "4e", 0.1019, 0.7402, 0.4605], ["O", "4e", 0.2392, 0.5117, 0.279], ["O", "4e", 0.2654, 0.0113, 0.3423], ["O", "4e", 0.3228, 0.6875, 0.2538], ["O", "4e", 0.442, 0.6651, 0.9751], ["O", "4e", 0.4503, 0.6396, 0.5841]], "relaxed_in": "r²SCAN", "starting_structure": "a measured one from the Crystallography Open Database"}, "values": {"stable_charges": null, "transition_levels": null, "formation_energy_with_fermi_level_at_valence_band_top_eV": null, "formation_energy_with_fermi_level_in_mid_gap_eV": null}, "ground_state": {"method": "r²SCAN", "program": "our DFT code", "energy_above_hull_meV_per_atom": 2, "magnetic_order": "none"}, "notes_on_the_results": {"notes": ["By its imaginary polar vibration the perfect crystal would distort at 0 K, and these numbers are for the undistorted form.", "Charges from +1 to −1 were calculated, in a supercell of 150 atoms whose images lie 10.9 Å apart. There, at one mean-value k-point, away from Γ, VASP relaxed eleven defect structures with PBEsol, and then, with r²SCAN, the best at each charge that the defect held. A relaxation stops, often at its first step in the second functional, once it is predicted to gain under 4 meV more in the first or 8 meV in the second, and that gain is counted. One that runs out of steps may have up to 50 meV left. The size correction (after Kumagai and Oba) uses a static permittivity taken as 4.6 to 8.6 by axis. In our DFT code's perturbation theory with r²SCAN a polar vibration is imaginary, at 31i cm⁻¹, so the crystal has no static permittivity of its own, and that vibration is taken as real and very soft. Of three sites it is on the one that is lowest at a charge of −1, by 0.89 and 1.31 eV in PBEsol. Its other charges were started only there, and on another site its levels may differ. Of the nine sites that O has, only three were calculated.", "The band edges are HSE06's, by our DFT code, 6.4 eV apart. Aligned by the mean electrostatic potential, HSE06's valence-band top lies 0.85 eV below r²SCAN's, and its conduction-band bottom 0.38 eV above r²SCAN's, whose gap is 5.21 eV with the supercell's settings. Unless it is said below, a deep level stays put while those edges move, so its depth changes by that edge's shift.", "The defect's levels aren't settled, since at a charge of +1 a run didn't finish or didn't settle.", "The study goes on without counting those runs of the defect, so none of the numbers below is settled. That leaves no calculated state at a charge of +1, though one there may be stable. It may lie far lower, so any formation energy below may be far too high, and any charge beyond those that were calculated is a guess. As the Fermi level rises through the gap, the defect's charge goes from 0 to −1. (0/−1) lies 2.53 eV above the valence-band top and 3.91 eV below the conduction-band bottom. A missing state could only deepen the acceptor level.", "At a charge of −1, it has 2 P at 1.54 Å, where O had 2 P at 1.57 Å, and lies 0.3 Å off the site. At a charge of 0, with one unpaired electron and 53% of the atoms' spin on one N, it has 2 P at 1.59 Å, where O had 2 P at 1.57 Å.", "Formation energy, not settled: 1.59 eV with the Fermi level in mid-gap (2.28 eV at the valence-band top and −1.63 eV at the conduction-band bottom), under the conditions of growth that favour the defect most, with chemical potentials, counted from the elements at 0 K, of −1.03 eV for N and −2.99 eV for O, in equilibrium with N₂ gas at 1000 K and 1 bar, elemental P, solid CdP₂O₆ from the Materials Project and solid CdP₄O₁₁ from the Materials Project. Where the energy is below zero, the defect would form until it had moved the Fermi level. These energies put the crystal 2 meV per atom above its competing phases of other formulas, which is within the functional's error, so it is taken as level with them, which narrows the chemical potentials' range or fixes them.", "At a charge of 0 the defect can capture an electron from the conduction-band bottom, which frees 3.91 eV. Its luminescence isn't settled, since its levels aren't, so these numbers are only for information. The atoms then move, by 3.6 amu^½ Å in mass-weighted distance, and give 1.23 eV to phonons, so the emission peaks at 2.68 eV. Of that relaxation, 0.32 eV is the correction for the cell's size, mostly for the ions' polarisation beyond it. The motion and its forces are only those within the cell. By the forces that set off that motion, the phonons' mean energy is 94 meV, and so the Huang–Rhys factor is 13. That makes the band 0.80 eV wide at half its height in the cold, and 0.82 eV at 300 K. The two states' parabolas cross 1.5 eV up, which is the classical barrier to capture without light. Any error in HSE06's gap passes into these energies."]}, "run_times": {"this_property": ["Our DFT code, r²SCAN single point (50 atoms, 16 k-points): 8 s on 16 vCPUs (AMD EPYC).", "Our DFT code, HSE06 single point with band energies (50 atoms, 10 k-points, bands at 3 k-points): 4.5 min on 32 vCPUs (Intel Xeon).", "Our DFT code, r²SCAN single point with band energies (50 atoms, 24 k-points, bands at 4 k-points): 15 s on 16 vCPUs (AMD EPYC).", "Our DFT code, r²SCAN DFPT Γ-point phonons, permittivity and Born charges with their ground state (50 atoms, 16 k-points, further k-points of its own for the field's response): 6.1 min on 16 vCPUs (Intel Xeon).", "pydefect, finite-size charge corrections, 10 runs: 2 to 4 s each on 4 vCPUs (AMD EPYC), summing to 28 s.", "Its runs, timed or not, include those on the perfect crystal, and any on an element, but not those behind its hull of competing phases."]}}